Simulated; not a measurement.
{"formula": "Zr6VRu5", "space_group": "Immm", "property": "plasma frequency and Fermi velocity", "method": {"name": "r²SCAN", "program": "The DFT code and BoltzTraP2 26.3.1", "known_error": "In our tests on 28 metals, its plasma frequencies missed the measured ones by 13% in the median and were mostly too high, most of all in the magnets Fe and FeSn, at 1.7 and 2.6 times the measured."}, "notes": ["The sums over the Fermi surface are at 300 K, without spin–orbit coupling, averaged over magnetic domains. The plasma frequency is Drude's, unscreened. All electrons are taken to have one mean free path λ, which isn't calculated. Correlations that make electrons heavier are left out.", "These are the figures of the magnetic order that is given, and can change much with that order.", "The remaining notes are on the crystal's structure and ground state.", "r²SCAN can give a metal moments that are too large, or that the real one lacks, and can choose the wrong order."], "caution": "Some of these results are doubtful; see the notes after them.", "values": {"plasma_frequency_eV": 3.23, "rms_fermi_velocity_1e5_m_per_s": 4.53, "resistivity_times_mean_free_path_1e-16_ohm_m2": 23.5, "lowest_plasma_frequency_eV": 3.09, "highest_plasma_frequency_eV": 3.47, "resistivity_times_mean_free_path_along_best_axis_1e-16_ohm_m2": 21.2, "resistivity_times_mean_free_path_along_worst_axis_1e-16_ohm_m2": 25.8}, "structure": {"cell": {"a": 4.631, "b": 6.556, "c": 13.898}, "sites": [["Zr", "4g", 0, 0.2551, 0], ["Zr", "8l", 0, 0.2475, 0.3313], ["V", "2b", 0, 0.5, 0.5], ["Ru", "2c", 0.5, 0.5, 0], ["Ru", "4i", 0, 0, 0.1648], ["Ru", "4j", 0.5, 0, 0.3326]], "relaxed_in": "r²SCAN", "starting_structure": "a calculated one from the Alexandria database"}, "ground_state": {"method": "r²SCAN", "program": "dft", "energy_above_hull_meV_per_atom": 4, "magnetic_order": "antiferromagnetic"}, "notes_on_the_results": {"notes": ["The plasma frequency is 3.47 eV along a, 3.12 along c and 3.09 along b, with a root mean square of 3.23. On their own k-mesh, these sums have 0.34 states per eV and atom at the Fermi level.", "The resistivity times λ is 21.2 × 10⁻¹⁶ Ω m² along a, 24.0 along b and 25.8 along c, with a harmonic mean of 23.5.", "These figures aren't quite converged: between the two densest k-meshes that were used, the lowest, the middle and the highest plasma frequency differ by 0.14, 0.12 and 0.16 eV, and their root mean square by 4%.", "A check of the slopes at some points suggests that the interpolation makes the plasma frequency about 6% too low."]}, "run_times": {"this_property": ["r²SCAN single point with band energies, 54 runs (24 atoms, 240 k-points, spin-polarised): from 75 s (bands at 53 k-points) to 3.5 min (bands at 265 k-points) on 16 vCPUs, summing to 2.3 h.", "BoltzTraP2, band interpolation and Boltzmann transport, 5 runs (24 atoms, 18 bands): from 4 s (53 irreducible k-points) to 35 s (2,620 irreducible k-points) on 4 vCPUs (Intel Xeon), summing to 63 s.", "BoltzTraP2, band interpolation and Boltzmann transport (24 atoms, 18 bands, 7,743 irreducible k-points): 2.4 min on 32 vCPUs (AMD EPYC).", "Together these used 39 vCPU-hours."]}}